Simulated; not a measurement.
{"material": "amorphous Hf₇₆Ta₁₀Ti₈Nb₆ oxide", "family": "amorphous high-κ oxides", "design": {"base": "Hf", "second": "Ta", "second_percent": 10, "third": "Nb", "third_percent": 6, "fourth": "Ti", "fourth_percent": 8, "nitrogen": 0}, "nominal_atomic_percent": {"Hf": 24.68, "Nb": 1.95, "O": 67.53, "Ta": 3.25, "Ti": 2.6}, "method": "One cell of this glass, which learned potentials quenched from the melt and DFT then relaxed. One cell's values scatter about the glass's. Springs kept the hot anions from pairing. So fast a quench leaves more disorder than a real glass has, and the composition may really crystallise or unmix. VASP then calculated the cells in r²SCAN+rVV10 at one k-point, without spin. A cell counts as relaxed if no force is over 0.15 eV/Å. A learned potential proposes how the ions follow a strain or a field, and directions in which it slides are pinned. That can leave one cell's modulus a fifth too high. The moduli are Voigt's averages, an upper bound. Neighbours are counted within 1.32 times the cation's usual distance to its three nearest anions, and their means are over the cations. The mean bond length averages each kind of bond's median. The formation energy is from the elements' crystals and molecules, whose runs had their own cutoff and k-meshes, with no correction. The electrons' responses are plain r²SCAN's. The spectrum is of independent electrons on a finer mesh, with the empty bands raised by HSE06's shift. Tauc's line is fitted where α is 30,000 to 200,000 per cm, and no gap is given where it ends well below the cells' lowest transitions. The index is at 633 nm, from ε∞ in a finite field, with that spectrum's dispersion.", "check_against_measurements": {"summary": "Against measurements on dense films and bulk glasses of oxides and oxynitrides, this method's mean error, and its root-mean-square error in a change, were: density 1% low and 5% (45 cases); Young's modulus 18% low and 21% (29 cases); index 1% high and 3% (34 cases); dielectric constant κ 3% low and 37% (76 cases); Tauc gap 13% low and 23% (31 cases, and 1 with no value). Over amorphous materials of all sorts, they were 1% high and 2% for 50 bond lengths, and 1% high and 13% for 53 coordination numbers. No formation energy or thermal conductivity was compared.", "properties": {"density": {"bar": "met", "least_change_taken_as_resolved": "12%"}, "Young's modulus": {"bar": "missed, with an error in a change of 21% (23% among films), against a bar of 11% and 64% for predicting no change", "least_change_taken_as_resolved": "26%"}, "refractive index": {"bar": "missed, with an error in a change of 4.1% among films, against a bar of 3.5% and 19% for predicting no change", "least_change_taken_as_resolved": "7%"}, "dielectric constant κ": {"bar": "missed, with an error in a change of 37% (45% among films), against a bar of 15% and 90% for predicting no change", "least_change_taken_as_resolved": "57%"}, "Tauc gap": {"bar": "missed, with an error in a change of 23%, against a bar of 9% and 39% for predicting no change", "least_change_taken_as_resolved": "26%"}, "mean bond length": {"bar": "missed, with an error in a change of 2.7% among films, against a bar of 2% and 22% for predicting no change", "least_change_taken_as_resolved": "4%"}, "mean coordination number": {"bar": "missed, with an error in a change of 13% (15% among films), against a bar of 10% and 69% for predicting no change", "least_change_taken_as_resolved": "17%"}}}, "atoms_in_the_cell": {"Hf": 25, "Nb": 1, "O": 68, "Ta": 3, "Ti": 4}, "density_g_per_cm3": 8.398, "youngs_modulus_gpa": 137.822, "mean_coordination": 6.212, "mean_bond_length_angstrom": 2.076, "formation_energy_ev_per_atom": -3.565, "static_dielectric_constant": 20.096, "refractive_index": 2.123, "tauc_gap_ev": 4.173, "bulk_modulus_gpa": 120.298, "shear_modulus_gpa": 52.642, "electronic_dielectric_constant": 4.355, "hse06_gap_between_levels_at_gamma_ev": 4.552, "failures": [], "structure_from_the_learned_potential": {"cubic_cell_side_angstrom": 10.82, "positions_angstrom": {"Hf": [[2.479, 6.322, 1.614], [4.55, 8.439, 7.152], [5.646, 3.5, 7.965], [7.559, 8.337, 5.38], [5.258, 4.45, 1.965], [10.444, 6.677, 6.219], [2.796, 5.792, 6.172], [9.299, 3.041, 7.008], [9.468, 10.582, 4.597], [0.377, 3.963, 4.216], [1.779, 3.493, 8.085], [3.915, 9.488, 10.297], [3.744, 0.51, 6.914], [10.735, 5.708, 9.266], [8.483, 10.597, 1.689], [8.374, 5.239, 4.004], [7.04, 8.442, 9.442], [6.016, 1.215, 0.062], [6.009, 2.855, 4.96], [7.287, 0.534, 7.514], [9.522, 2.431, 10.14], [1.974, 8.904, 4.405], [7.488, 5.78, 7.692], [0.695, 8.804, 0.739], [3.793, 6.029, 9.455]], "Nb": [[2.197, 1.451, 0.259]], "O": [[3.208, 7.1, 7.83], [9.708, 4.476, 10.766], [3.877, 5.195, 0.57], [3.574, 4.45, 7.702], [10.65, 9.566, 9.874], [5.794, 0.89, 4.457], [5.714, 8.541, 2.256], [10.43, 5.89, 4.416], [5.64, 5.323, 8.886], [6.47, 6.031, 1.31], [3.409, 9.884, 8.495], [3.268, 9.539, 5.963], [1.523, 7.36, 5.528], [8.189, 9.091, 3.423], [4.385, 6.972, 5.56], [8.294, 9.689, 8.412], [1.802, 5.207, 9.6], [5.961, 10.035, 10.199], [1.087, 5.401, 7.197], [8.288, 6.42, 5.788], [2.829, 1.09, 5.178], [7.417, 2.16, 6.355], [2.848, 7.652, 0.044], [8.165, 1.208, 0.257], [0.594, 3.081, 6.277], [7.912, 8.673, 0.561], [5.752, 3.037, 0.768], [2.479, 2.475, 1.726], [9.51, 5.313, 7.533], [6.185, 4.507, 6.274], [1.094, 4.982, 2.17], [7.718, 3.842, 8.325], [0.129, 6.798, 0.302], [0.266, 1.577, 0.061], [2.106, 10.212, 0.4], [6.377, 0.172, 1.905], [1.071, 2.112, 3.889], [9.654, 8.594, 6.033], [9.004, 1.47, 8.423], [7.875, 10.318, 5.848], [9.166, 3.809, 5.157], [10.808, 7.549, 8.194], [3.694, 0.447, 2.805], [2.6, 2.63, 9.748], [8.953, 6.502, 2.352], [2.217, 4.582, 4.74], [6.764, 4.099, 3.47], [8.858, 0.933, 3.182], [6.12, 1.724, 8.911], [4.391, 3.192, 3.572], [5.045, 7.861, 9.397], [4.021, 6.109, 2.937], [6.799, 6.858, 3.876], [10.28, 9.796, 1.823], [5.725, 9.041, 4.851], [0.666, 10.368, 4.556], [10.659, 3.455, 8.726], [6.591, 7.784, 7.247], [2.1, 1.551, 7.499], [9.613, 4.062, 2.698], [1.53, 7.945, 2.527], [3.737, 8.857, 3.455], [4.065, 0.716, 0.013], [9.891, 1.269, 5.831], [5.554, 10.349, 7.295], [0.532, 10.473, 7.194], [4.755, 2.267, 6.562], [8.169, 6.808, 9.273]], "Ta": [[10.236, 9.37, 8.1], [5.252, 10.348, 3.323], [7.327, 7.526, 1.964]], "Ti": [[10.203, 5.319, 1.512], [4.913, 7.451, 3.853], [2.952, 1.993, 3.52], [0.985, 1.223, 5.887]]}}, "structure_relaxed_by_dft": {"cubic_cell_side_angstrom": 10.804, "positions_angstrom": {"Hf": [[2.444, 6.296, 1.571], [4.539, 8.426, 7.128], [5.642, 3.491, 7.954], [7.54, 8.329, 5.386], [5.237, 4.444, 1.979], [10.436, 6.665, 6.218], [2.794, 5.775, 6.152], [9.293, 3.032, 6.995], [9.454, 10.571, 4.577], [0.364, 3.938, 4.207], [1.784, 3.484, 8.068], [3.906, 9.481, 10.283], [3.749, 0.514, 6.898], [10.726, 5.69, 9.244], [8.466, 10.588, 1.668], [8.351, 5.238, 4.01], [7.021, 8.431, 9.429], [6.005, 1.218, 0.066], [6.016, 2.851, 4.947], [7.277, 0.527, 7.5], [9.501, 2.444, 10.122], [1.966, 8.883, 4.395], [7.484, 5.767, 7.684], [0.699, 8.798, 0.751], [3.795, 6.032, 9.431]], "Nb": [[2.197, 1.464, 0.27]], "O": [[3.194, 7.089, 7.805], [9.684, 4.475, 10.742], [3.882, 5.199, 0.561], [3.578, 4.445, 7.679], [10.596, 9.526, 9.88], [5.769, 0.884, 4.463], [5.697, 8.526, 2.254], [10.422, 5.855, 4.423], [5.645, 5.328, 8.859], [6.472, 6.025, 1.341], [3.411, 9.876, 8.472], [3.259, 9.535, 5.937], [1.525, 7.331, 5.507], [8.163, 9.063, 3.415], [4.375, 6.955, 5.542], [8.275, 9.671, 8.392], [1.815, 5.195, 9.591], [5.958, 10.026, 10.164], [1.089, 5.381, 7.195], [8.295, 6.424, 5.783], [2.814, 1.116, 5.175], [7.406, 2.159, 6.355], [2.844, 7.655, 0.036], [8.148, 1.209, 0.239], [0.592, 3.071, 6.269], [7.903, 8.668, 0.557], [5.734, 3.045, 0.759], [2.492, 2.514, 1.726], [9.502, 5.291, 7.518], [6.211, 4.506, 6.262], [1.077, 4.955, 2.19], [7.717, 3.823, 8.325], [0.185, 6.768, 0.32], [0.267, 1.596, 0.07], [2.091, 10.208, 0.385], [6.363, 0.167, 1.899], [1.045, 2.087, 3.862], [9.644, 8.592, 6.025], [9.0, 1.458, 8.405], [7.863, 10.308, 5.83], [9.135, 3.799, 5.149], [10.793, 7.529, 8.18], [3.663, 0.464, 2.812], [2.624, 2.616, 9.725], [8.961, 6.501, 2.371], [2.228, 4.517, 4.741], [6.761, 4.091, 3.457], [8.817, 0.94, 3.168], [6.091, 1.711, 8.89], [4.407, 3.2, 3.565], [5.03, 7.85, 9.385], [3.979, 6.102, 2.926], [6.786, 6.848, 3.888], [10.267, 9.779, 1.854], [5.711, 9.023, 4.842], [0.672, 10.352, 4.565], [10.654, 3.45, 8.717], [6.577, 7.767, 7.238], [2.102, 1.539, 7.49], [9.575, 4.051, 2.695], [1.544, 7.929, 2.526], [3.728, 8.847, 3.447], [4.061, 0.707, 0.044], [9.872, 1.274, 5.803], [5.546, 10.321, 7.269], [0.532, 10.461, 7.195], [4.75, 2.279, 6.547], [8.18, 6.813, 9.255]], "Ta": [[10.21, 9.35, 8.089], [5.223, 10.328, 3.318], [7.336, 7.533, 1.983]], "Ti": [[10.177, 5.3, 1.516], [4.899, 7.429, 3.827], [2.931, 2.023, 3.526], [0.979, 1.207, 5.884]]}}, "run_times": ["melt and quench on the learned potential PET-MAD-S 1.6 (with VASP's single points, to correct its pressure), 6 runs (98 to 102 atoms): 4,747 to 10,712 s each on 4 vCPUs (AMD EPYC, Intel Xeon).", "r²SCAN+rVV10 relaxation in VASP, 6 runs (98 to 102 atoms): 301 to 1,433 s each on 16 vCPUs (AMD EPYC, Intel Xeon).", "r²SCAN response to a field in VASP, 4 runs (98 to 102 atoms): 1,300 to 3,506 s each on 16 vCPUs (AMD EPYC, Intel Xeon).", "r²SCAN+rVV10 force constants in VASP, 4 runs (98 to 102 atoms): 823 to 995 s each on 16 vCPUs (Intel Xeon).", "r²SCAN+rVV10 elastic constants in VASP, 6 runs (98 to 102 atoms): 1,390 to 3,263 s each on 16 vCPUs (AMD EPYC, Intel Xeon).", "HSE06 levels in VASP, 4 runs (98 to 102 atoms): 156 to 314 s each on 16 vCPUs (Intel Xeon).", "r²SCAN optical spectrum in VASP, 4 runs (98 to 102 atoms): 673 to 808 s each on 16 vCPUs (AMD EPYC, Intel Xeon)."]}